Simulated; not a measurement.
{"formula": "C4H16In2N2S7Sb2", "space_group": "C2/c", "property": "electric field gradients and quadrupole couplings", "method": {"name": "r²SCAN+rVV10", "program": "dft", "known_error": "In our tests on 74 crystals, 83 quadrupole couplings of various elements lay typically 10% from the measured ones, and within 25% four times in five, though small ones can be far off."}, "notes": ["The gradients are for atoms at rest. Vzz is the tensor's principal value of largest size. A coupling is the size of eQVzz/h, for the isotope's tabulated quadrupole moment Q (Stone, IAEA, INDC(NDS)-0833, 2021). A site's number counts its element's sites in the structure's order.", "Spin–orbit coupling is left out, which can move the gradients at and beside In and Sb. In our tests it moved some heavy elements' by next to nothing, and Bi's in Bi₂Se₃ by over half.", "Our tests had no ²H, and no ¹⁴N in a molecule. Where water or a CH₃, NH₃ or NH₄ group turns, a measured coupling is an average, and can be far smaller.", "The remaining notes are on the crystal's structure and ground state.", "The gap in r²SCAN+rVV10 is typically 20 to 30% too narrow, by our tests."], "caution": "Some of these results are doubtful; see the notes after them.", "structure": {"cell": {"a": 19.388, "b": 6.973, "c": 16.691, "beta": 123.79}, "sites": [["N", "8f", 0.1914, 0.0756, 0.3499], ["H", "8f", 0.1303, 0.0627, 0.3292], ["H", "8f", 0.1623, 0.1458, 0.212], ["H", "8f", 0.1662, 0.3447, 0.2823], ["H", "8f", 0.1809, 0.1812, 0.7787], ["H", "8f", 0.2223, 0.2053, 0.9044], ["H", "8f", 0.2254, 0.1282, 0.419], ["H", "8f", 0.2147, 0.3935, 0.132], ["H", "8f", 0.2602, 0.2328, 0.3104], ["In", "8f", 0.0451, 0.2685, 0.8933], ["Sb", "8f", 0.0353, 0.2333, 0.4514], ["C", "8f", 0.1952, 0.2102, 0.2836], ["C", "8f", 0.2223, 0.1189, 0.8501], ["S", "4e", 0, 0.9299, 0.25], ["S", "8f", 0.0795, 0.365, 0.6096], ["S", "8f", 0.124, 0.4325, 0.4222], ["S", "8f", 0.1349, 0.034, 0.0211]], "relaxed_in": "r²SCAN+rVV10", "starting_structure": "a measured one from the Crystallography Open Database"}, "values": {"sites": {"N": {"Vzz_1e21_V_per_m2": -1.68, "asymmetry": 0.99, "isotope": "14N", "quadrupole_coupling_size_MHz": 0.828, "highest_NQR_line_MHz": 0.825}, "H1": {"Vzz_1e21_V_per_m2": 2.66, "asymmetry": 0.04, "isotope": "2H", "quadrupole_coupling_size_MHz": 0.184, "highest_NQR_line_MHz": 0.139}, "H2": {"Vzz_1e21_V_per_m2": 2.66, "asymmetry": 0.09, "isotope": "2H", "quadrupole_coupling_size_MHz": 0.184, "highest_NQR_line_MHz": 0.142}, "H3": {"Vzz_1e21_V_per_m2": 2.74, "asymmetry": 0.07, "isotope": "2H", "quadrupole_coupling_size_MHz": 0.189, "highest_NQR_line_MHz": 0.145}, "H4": {"Vzz_1e21_V_per_m2": 2.63, "asymmetry": 0.08, "isotope": "2H", "quadrupole_coupling_size_MHz": 0.182, "highest_NQR_line_MHz": 0.14}, "H5": {"Vzz_1e21_V_per_m2": 2.76, "asymmetry": 0.07, "isotope": "2H", "quadrupole_coupling_size_MHz": 0.19, "highest_NQR_line_MHz": 0.146}, "H6": {"Vzz_1e21_V_per_m2": 3.07, "asymmetry": 0.03, "isotope": "2H", "quadrupole_coupling_size_MHz": 0.212, "highest_NQR_line_MHz": 0.161}, "H7": {"Vzz_1e21_V_per_m2": 2.72, "asymmetry": 0.08, "isotope": "2H", "quadrupole_coupling_size_MHz": 0.188, "highest_NQR_line_MHz": 0.145}, "H8": {"Vzz_1e21_V_per_m2": 2.67, "asymmetry": 0.09, "isotope": "2H", "quadrupole_coupling_size_MHz": 0.185, "highest_NQR_line_MHz": 0.143}, "In": {"Vzz_1e21_V_per_m2": 3.85, "asymmetry": 1.0, "isotope": "115In", "quadrupole_coupling_size_MHz": 71.9, "highest_NQR_line_MHz": 11.0}, "Sb": {"Vzz_1e21_V_per_m2": -26.1, "asymmetry": 0.04, "Vzz_axis": "at 57° to its shortest bond (to S)", "isotope": "121Sb", "quadrupole_coupling_size_MHz": 342, "highest_NQR_line_MHz": 103}, "C1": {"Vzz_1e21_V_per_m2": 4.13, "asymmetry": 0.03}, "C2": {"Vzz_1e21_V_per_m2": 4.01, "asymmetry": 0.09}, "S1": {"Vzz_1e21_V_per_m2": -9.77, "asymmetry": 0.5, "isotope": "33S", "quadrupole_coupling_size_MHz": 16.4, "highest_NQR_line_MHz": 8.53}, "S2": {"Vzz_1e21_V_per_m2": -12.7, "asymmetry": 0.65, "isotope": "33S", "quadrupole_coupling_size_MHz": 21.4, "highest_NQR_line_MHz": 11.4}, "S3": {"Vzz_1e21_V_per_m2": -13.2, "asymmetry": 0.59, "isotope": "33S", "quadrupole_coupling_size_MHz": 22.1, "highest_NQR_line_MHz": 11.7}, "S4": {"Vzz_1e21_V_per_m2": -11.7, "asymmetry": 0.65, "isotope": "33S", "quadrupole_coupling_size_MHz": 19.6, "highest_NQR_line_MHz": 10.5}}}, "ground_state": {"method": "r²SCAN+rVV10", "program": "dft", "energy_above_hull_meV_per_atom": 47, "magnetic_order": "none"}, "notes_on_the_results": {"notes": ["Among the atoms of Sb, Vzz lies along 2 different directions.", "By Löwdin's projections, Sb's p orbital along the axis of Vzz holds 1.02 electrons, and the two across it 0.72 each on average. These counts move charge from anions to cations, so they compare only between sites with like neighbours, and to about 0.03 electron. In our tests such counts followed large changes of a gradient, but not always those of about 10%.", "Where the asymmetry is near 1, Vzz's sign and axis say little."]}, "run_times": {"this_property": ["r²SCAN+rVV10 single point with electric field gradients (66 atoms, 48 k-points): 28 s on 16 vCPUs (AMD EPYC).", "r²SCAN+rVV10 single point (66 atoms, 48 k-points): 59 s on 16 vCPUs (AMD EPYC).", "Together these used 23 vCPU-minutes."]}}